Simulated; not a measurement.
{"title": "Diffusion of Au through ZrSi₂, by Si vacancies", "series": ["Au in silicides, on a non-metal's site", "Guests in ZrSi₂, on the Si site"], "method": "Plane-wave PAW DFT in our DFT code, in a neutral periodic cell of the ideal crystal, of fixed size, at 0 K, with no zero-point energy or spin–orbit coupling. The learned potential PET-MAD-S 1.6 proposed starting structures, and gives none of the values. r²SCAN relaxed them with quicker settings: a 2×2×2 k-mesh, a smearing of 0.2 eV, coarser grids, larger cores for a host's late metals, and plane waves that fade out around 390 eV. r²SCAN's energies are single points at those structures, on a 5×5×5 mesh (interpolated from a coarser one) with that cutoff at 450 eV and a search for lower electronic and magnetic states, and are extrapolated from a smearing of 0.1 eV to none. PBEsol, RPBE and optB86b-vdW gave single points on the coarse mesh, with spin only where r²SCAN has moments and with those structures stretched to each one's own lattice, and take r²SCAN's correction for the mesh.", "search": "The potential found 37 forms and tried 85 paths between them. r²SCAN then made 21 relaxations, screened the saddles that could matter by single points, and made 12 climbing-image elastic bands, from bent starts. No saddle's vibrations were calculated. The search allows one vacancy, within 5.1 Å of the guest, and at most one host atom on a wrong site, so it leaves out clusters of vacancies. This is diffusion through the perfect lattice, while in a real film grain boundaries are often much faster.", "definitions": "The migration barrier is the highest saddle of the lowest path found on which the guest can travel without end, over the defect's lowest form. The pair has to travel as a whole, so the vacancy must also get round the guest, or leave it and come back. A binding energy is positive where the two attract. The activation energies are the highest saddle over the lone guest on its site, with and without the cost of making the vacancy, and hold at low temperature while few guests are paired. But where a vacancy costs less than the binding energy, most guests on these sites are paired in equilibrium, so the one with equilibrium vacancies counts from the pair, and equals the migration barrier. Clusters aren't allowed for. A guest that prefers another sort of site has to pay that difference too. A removed host atom goes to a reservoir at either of two limits. Each is where the host meets that pure element (hexagonal close-packed Zr; diamond-cubic Si) or, if that comes first, where the other element's vacancies cost nothing. Each method has its own limits, which are named as in r²SCAN. These are outer bounds, which ignore antisites, the host's other compounds and any that the guest would form. A relaxation volume is by how much the defect would swell the crystal at a fixed shape (which the bulk modulus also assumes), and directions are on the conventional cell's three axes.", "known_errors": "Against measurements, the main method's activation energies with equilibrium vacancies, taken at a pure element's chemical potential or midway between the two and not at these records' narrower limits, were 51% off on average (2.25 eV, and at worst 101% too high, for Mo in MoSi₂) for 10 cases in TiC, ZrC, NbC, NiAl, MoSi₂, TiSi₂, CoSi₂ and TiN, and 9 were too high. That misses our mark for the values. The other functionals erred alike. The cell's size and the search's limits explain a part. The rest, which wasn't tested, is probably that real samples are off stoichiometry, and diffuse by clusters of defects or along boundaries. So diffusion in a real film may be many decades faster. The barrier wasn't checked apart from the other terms. In tests, a final mesh 1.6 times as dense moved 9 barriers by 0.01 eV on average (0.4% of their size, and 0.03 eV at most), and 21 vacancies' formation energies by 0.03 eV on average (1.4% of their size, and 0.13 eV at most). Cells of twice the size moved 14 barriers by 0.09 eV on average (3.0% of their size, and 0.39 eV at most), and 12 vacancies' formation energies by 0.07 eV on average (2.3% of their size, and 0.29 eV at most). VASP in our DFT code's place moved 7 barriers by 0.01 eV on average (0.3% of their size, and 0.02 eV at most), and 4 vacancies' formation energies by 0.01 eV on average (0.3% of their size, and 0.02 eV at most). The search can miss a lower path or form. Of 53 routes that a test searched again, twice as hard and with other potentials, 4 ended with a saddle or a resting form over 0.1 eV lower, and 2 with one that much higher, by up to 23% of the barrier. Binding energies are less sure in proportion. The denser mesh moved 7 of them by 0.03 eV on average (9% of their size, and 0.06 eV at most), and the larger cells moved 10 by 0.04 eV (10%, and 0.14 eV at most).", "host": {"name": "ZrSi₂", "structure": "ZrSi₂ type (C49)", "space_group": "Cmcm (63)", "r²SCAN lattice constants, Å": [3.688, 14.868, 3.666], "r²SCAN bulk modulus, GPa": 133, "supercell": "120 sites, at least 13.93 Å from their images", "formation energy, eV per atom": {"r²SCAN": -0.66, "PBEsol": -0.76, "RPBE": -0.63, "optB86b-vdW": -0.67}, "r²SCAN mean Bader charges, e": {"Zr": 1.44, "Si": -0.72}, "r²SCAN chemical potentials, in eV from the pure elements'": {"Zr-rich (where Si vacancies cost nothing)": {"Zr": -0.4, "Si": -0.79}, "Si-rich": {"Zr": -1.99, "Si": 0.0}}}, "values": {"migration barrier, eV": {"r²SCAN": 1.41, "PBEsol": 1.4, "RPBE": 1.24, "optB86b-vdW": 1.26}, "vacancy's formation energy, eV": {"against pure Si": {"r²SCAN": 0.79, "PBEsol": 1.18, "RPBE": 0.83, "optB86b-vdW": 1.02}, "Zr-rich (where Si vacancies cost nothing)": {"r²SCAN": 0.0, "PBEsol": 0.05, "RPBE": 0.0, "optB86b-vdW": 0.02}, "Si-rich": {"r²SCAN": 0.79, "PBEsol": 1.18, "RPBE": 0.83, "optB86b-vdW": 1.02}}, "activation energy with equilibrium vacancies, eV": {"Zr-rich (where Si vacancies cost nothing)": {"r²SCAN": 1.64, "PBEsol": 1.66, "RPBE": 1.43, "optB86b-vdW": 1.48}, "Si-rich": {"r²SCAN": 2.43, "PBEsol": 2.8, "RPBE": 2.26, "optB86b-vdW": 2.48}}, "binding energy of the lowest pair, eV": {"r²SCAN": -0.23, "PBEsol": -0.21, "RPBE": -0.19, "optB86b-vdW": -0.2}, "activation energy at a fixed concentration of vacancies, eV": {"r²SCAN": 1.64, "PBEsol": 1.61, "RPBE": 1.43, "optB86b-vdW": 1.46}, "the path's highest hop that moves the guest": {"in which": "the guest moves 2.48 Å", "its top over the lowest pair, eV": {"r²SCAN": 1.36, "PBEsol": 1.4, "RPBE": 1.19, "optB86b-vdW": 1.26}}, "directions": "That barrier is for travel along [1 0 0] or any equivalent. A vacancy that goes further than 5.1 Å from the guest wasn't tried, and might open more directions at that barrier.", "migration barrier within the (0 1 0) plane or any equivalent (an upper bound), eV": {"r²SCAN": 1.43, "PBEsol": 1.4, "RPBE": 1.24, "optB86b-vdW": 1.26}, "migration barrier in all three dimensions (an upper bound), eV": {"r²SCAN": 2.37, "PBEsol": 2.36, "RPBE": 2.22, "optB86b-vdW": 2.28}, "agreement": "r²SCAN, PBEsol, RPBE and optB86b-vdW put the migration barrier from 1.24 to 1.41 eV, a spread of 12% of r²SCAN's value."}, "rates": {"about": "Each is log₁₀ of a rate in s⁻¹, as ν exp(−E/kT) with that functional's energy. ν is 4.4 THz, the frequency in a sine-shaped well of the limiting hop's r²SCAN height, length and mass. That leaves out the entropy and the number of equivalent hops, which can add two or more decades, and an error of 0.1 eV is 0.75 decades at 400 °C.", "one pair's passages over the highest saddle": {"100 °C": {"r²SCAN": -6.5, "PBEsol": -6.3, "RPBE": -4.0, "optB86b-vdW": -4.4}, "400 °C": {"r²SCAN": 2.1, "PBEsol": 2.1, "RPBE": 3.4, "optB86b-vdW": 3.2}, "800 °C": {"r²SCAN": 6.0, "PBEsol": 6.1, "RPBE": 6.8, "optB86b-vdW": 6.7}}}, "the lowest form, in r²SCAN": {"form": "The guest is on a site of Si, 0.01 Å from its centre. Empty site: Si (5.1 Å from the guest).", "guest's nearest atoms' distances, Å": {"Si": [2.59, 2.59, 2.6, 2.61], "Zr": [2.9, 2.9, 2.91, 2.92]}, "guest's Bader charge, e": -1.05, "guest's Bader volume, Å³": 21.4, "guest's moment, μB": 0.0, "relaxation volume, Å³": -0.9, "atoms around the guest (x y z from it, Å)": "Si 1.84 -0.01 -1.82; Si -1.85 -0.01 1.82; Si -1.85 -0.02 -1.83; Si 1.86 0.03 1.83; Zr 1.90 2.19 -0.02; Zr -1.91 2.19 0.00; Zr -0.01 -2.20 1.90; Zr 0.00 -2.21 -1.91; Si 0.00 2.86 -1.82; Si 1.80 -2.89 0.00; Si 0.04 2.90 1.81; Si -1.83 -2.89 -0.02"}, "the highest saddle, in r²SCAN": {"on a hop in which": "an atom of Si moves 2.61 Å", "that atom's nearest atoms' distances, Å": {"Au": [2.61], "Zr": [2.65, 2.66], "Si": [2.71, 2.85, 3.07, 3.16, 3.33]}, "guest's nearest atoms' distances, Å": {"Si": [2.57, 2.61, 2.61, 2.62, 3.32], "Zr": [2.88, 2.91, 2.93, 2.93]}, "guest's Bader charge, e": -1.08, "guest's Bader volume, Å³": 21.8, "guest's moment, μB": 0.0, "relaxation volume, Å³": 3.2, "atoms around the guest (x y z from it, Å)": "Si -1.82 -0.04 1.81; Si 1.85 -0.04 -1.84; Si -0.77 0.12 -2.50; Si 1.86 -0.02 1.84; Zr -1.89 2.18 0.04; Zr 1.93 2.18 0.02; Zr 0.03 -2.21 1.92; Zr 0.07 -2.30 -1.81; Si -0.01 2.78 -1.81; Si -1.80 -2.86 0.02; Si 0.02 2.88 1.83; Si 1.87 -2.93 0.04"}, "path": {"about": "Energies here are r²SCAN's with the quicker settings, over form A, which is the lowest with the final ones. These hops can be repeated without end, and each round advances the guest by 1.84 Å along [1 0 0] on average.", "forms": {"A": {"energy, eV": 0.0, "form": "The guest is on a site of Si, 0.01 Å from its centre. Empty site: Si (5.1 Å from the guest)."}, "B": {"energy, eV": 0.62, "form": "The guest is on a site of Si, 0.02 Å from its centre. Empty site: Si (3.7 Å from the guest)."}, "C": {"energy, eV": 0.62, "form": "The guest is on a site of Si, 0.06 Å from its centre. Empty site: Si (2.5 Å from the guest)."}}, "hops": [{"from": "B", "to": "C", "in which": "an atom of Si moves 2.61 Å", "top, eV": 1.4}, {"from": "C", "to": "C", "in which": "the guest moves 2.48 Å", "top, eV": 1.36}, {"from": "C", "to": "B", "in which": "an atom of Si moves 2.61 Å", "top, eV": 1.4}]}, "run_times": ["r²SCAN relaxation of the perfect supercell, in our DFT code (120 atoms): 83 s on 16 vCPUs (AMD EPYC).", "r²SCAN single points at the full cutoff, on the fine mesh with a search for lower electronic states, and on the coarse mesh, in our DFT code, 9 runs (119 to 120 atoms): 29 to 38 s each on one H100.", "single points in PBEsol, RPBE, optB86b-vdW, in our DFT code, 4 runs (119 to 120 atoms): 11 to 29 s each on one H100.", "relaxations of a reference crystal or molecule in each functional, in our DFT code, 8 runs (1 to 8 atoms): 6 to 79 s each on 8 vCPUs (AMD EPYC, Intel Xeon).", "a search for forms and paths with the learned potential PET-MAD-S 1.6, which only proposes structures (119 atoms): 654 s on 8 vCPUs (Intel Xeon).", "a stretch of the search for the lowest path, which is many r²SCAN relaxations and elastic bands, in our DFT code (119 atoms): 229 s on one H100.", "a search for single sites' forms with the learned potential PET-MAD-S 1.6, which only proposes structures, 2 runs (119 to 120 atoms): 283 to 481 s each on 4 vCPUs (AMD EPYC, Intel Xeon).", "r²SCAN relaxations of one site, in our DFT code, 2 runs (119 to 120 atoms): 170 to 427 s each on 8 vCPUs (AMD EPYC, Intel Xeon 6975P-C)."]}